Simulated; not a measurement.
{"capacitor": "A film of wurtzite Al₀.₈₆Sc₀.₁₄N (0001), 8 cation planes thick, at the polar bulk's lattice, between Rh(111) electrodes", "model": "It's a periodic stack at 0 K, which starts as one domain with abrupt, coherent interfaces, though the search may move their outermost anions. One slab of the electrode joins the film's top to the next image's bottom, which shorts the capacitor. The cell's area is 60.9 Å², each plane has 7 of the film's cations, and the electrodes are strained onto it. The alloy is one ordered arrangement, with the same composition in every layer, and its rarer cations in zigzag chains of neighbours across the film, so its gap can differ from a random alloy's. Unless a change is named, the film starts stoichiometric, in whole bilayers. Polarisation is counted from the flat, layered form's, so it points to the metal-polar face.", "method": "Plane-wave PAW DFT in VASP 6.6.1 at 520 eV, with 4 irreducible k-points, Gaussian smearing of 0.15 eV and no spin. For each face the learned potential PET-MAD proposed structures, from a basin-hopping search of the registry and the outermost atoms' places, at one orientation of the electrode. Where it found several low ones, they were ranked by three DFT steps each, in a film of 6 cation planes whose middle was held as in the bulk. The whole stack's atoms and its third cell vector were then relaxed in r²SCAN+rVV10, with PET-MAD proposing the steps. Every other method is a single point on that structure. A barrier is the distance from the Fermi level to the film's band edge, extrapolated to its outermost cations along the straight line of the electrostatic potential at its middle's atoms, whose slope is the field. In a polar (001) fluorite that line is fitted with a tail from each face, which falls to 31% a plane, so its field is the one that the middle would have without the faces' distortions. r²SCAN+rVV10's edges are those of a crystal that repeats the film's middle, on a Γ-centred mesh and without spin–orbit coupling. Each other method's edges are those, moved by its difference from r²SCAN+rVV10 in the bulk. r²SCAN+rVV10, PBEsol, LDA and RPBE, whose gaps are too small, are each self-consistent in the whole stack, as is TASK, whose gap is wider. The values with HSE06's edges keep r²SCAN+rVV10's potential and Fermi level in the stack. The polarisation is the Berry phase of the crystal that repeats the middle, and the displacement field adds the electrons' response to the film's field, by PBEsol's optical permittivity. A layer's offset is null where it lacks a fifth or more of the bulk's anions. A contact is a pair within 1.2 times the sum of its covalent radii, and isn't a bond where anions lie between two metals.", "known_errors": "These ideal interfaces miss our marks against measured ones, which are rough, oxidised and full of defects. Our 52 barriers with HSE06's edges are a mean of 0.6 eV (28%) off, counting three that we couldn't calculate as wholly wrong, and their changes between electrodes 0.47 eV (94%), with 71% of signs right. In GaN the Fermi level always came out too near the valence band, by up to 1.2 eV. In our own tests, HSE06 in the whole stack differed from its edges alone by a mean of 0.15 eV, and by up to 0.7 (25%). An electrode twice as thick moved two stacks' barriers by up to 0.07 eV (3%), and Quantum ESPRESSO matched VASP's PBEsol barriers to a mean of 0.01 eV (under 1%). The barriers' changes on switching also miss our mark. Eight are a mean of 0.7 eV (130%) from measured ones, which is worse than guessing no change. SrRuO₃'s screening length on BaTiO₃ is 2.1 and 3.4 times two measured ones. An electrode twice as thick moved two stacks' changes by 0.05 eV (14 and 10%). Faces of nearly the same energy can have very different barriers, and the search can miss a lower one. Between HfO₂, Hf₀.₅Zr₀.₅O₂ and ZrO₂ on one electrode, beyond the usual shift between those films, 30% of the barriers differed by over 0.25 eV (14% of their mean), and the worst by 2.5 eV, which can reverse the change on switching. So such a difference may come from the face that was found, and not from the film or electrode.", "numerical_checks": "The relaxation took 5 DFT points, and left a largest force of 0.011 eV/Å. A single point with spin ended with no moment over 0.05 µB. A finer k-mesh moves PBEsol's barriers by up to 0.002 eV (0.1% of its gap), and the voltage across the film from 0.104 to 0.102 V (by 2%).", "the_film's_bulk": {"lattice": "stress-free", "atoms_in_its_cell": 28, "that_cell's_r²SCAN+rVV10_edges_A": [8.374, 8.395, 4.972], "angles_deg": [90.0, 90.0, 120.0], "gaps_eV": {"r²SCAN+rVV10": 3.91, "PBEsol": 3.4, "LDA": 3.35, "RPBE": 3.53, "TASK": 4.55, "HSE06": 4.85}, "the_polar_phase's_r²SCAN+rVV10_polarisation_across_the_film_uC_per_cm2": 123.4, "its_PBEsol_optical_permittivity": 5.12}, "the_electrodes": {"crystal": "fcc Rh", "face": "Rh(111)", "r²SCAN+rVV10_bulk_a_b_c_A": [3.795, 3.795, 3.795], "principal_strains_to_fit_the_film_percent": [4.3, 4.0], "atomic_planes": 5, "atoms_in_its_first_plane": {"Rh": 9}}, "on_switching": {"about": "The downward state is the upward one inverted. Each polarity has its own lowest interfaces, so these include any change in their bonding or registry, which a real electrode may not follow. The effective screening length is ε₀ times the barrier's change over the displacement field's, and is negative where that bonding outweighs the imperfect screening.", "either_electrode": {"electron_barrier_with_the_polarisation_pointing_away_less_towards_it_eV": {"r²SCAN+rVV10": -0.09, "PBEsol": -0.1, "LDA": -0.09, "RPBE": -0.1, "TASK": -0.09, "the_methods_agree_in_sign": "yes", "PBEsol_on_a_finer_k-mesh": -0.1}, "r²SCAN+rVV10_effective_screening_length_A": -0.003}}, "polarised_upwards": {"outcome": "It stays polar, with 100% of the bulk's polarisation across its middle.", "between_the_outermost_cation_planes_A": 17.47, "barriers_at_the_bottom_and_top_eV": {"HSE06's edges on r²SCAN+rVV10's line-up": {"for_electrons": [2.57, 2.66], "for_holes": [2.25, 2.16]}, "r²SCAN+rVV10": {"for_electrons": [2.25, 2.33], "for_holes": [1.64, 1.55]}, "PBEsol": {"for_electrons": [1.91, 2.01], "for_holes": [1.46, 1.36]}, "LDA": {"for_electrons": [1.87, 1.96], "for_holes": [1.45, 1.36]}, "RPBE": {"for_electrons": [2.01, 2.1], "for_holes": [1.5, 1.4]}, "TASK": {"for_electrons": [2.67, 2.76], "for_holes": [1.86, 1.77]}, "PBEsol_on_a_finer_k-mesh": {"for_electrons": [1.91, 2.01], "for_holes": [1.46, 1.36]}}, "upward_field_in_the_film_MV_per_cm": {"r²SCAN+rVV10": 0.5, "PBEsol": 0.6, "LDA": 0.5, "RPBE": 0.6, "TASK": 0.5}, "r²SCAN+rVV10_in_the_middle": {"upward_polarisation_of_its_structure_at_no_field_uC_per_cm2": 123.6, "upward_displacement_field_uC_per_cm2": 123.8, "strain_across_the_film_percent": 0.0}, "r²SCAN+rVV10_cation_planes_from_the_bottom": {"height_A": [0.0, 2.49, 4.98, 7.47, 9.95, 12.43, 14.93, 17.47], "cations'_offset_above_their_layer's_anions_A": [0.52, 0.56, 0.56, 0.56, 0.56, 0.56, 0.57, 0.6], "that_offset_in_the_bulk_A": [0.56, 0.56, 0.56, 0.56, 0.56, 0.56, 0.56, 0.56], "states_at_the_Fermi_level_per_eV_and_cation": [0.019, 0.002, 0.00022, 5.1e-05, 0.00015, 0.00089, 0.0087, 0.025], "cations'_mean_Bader_charge_e": [2.31, 2.32, 2.32, 2.32, 2.32, 2.32, 2.32, 2.23]}, "r²SCAN+rVV10_interfaces": {"bottom": {"outermost_cations_to_the_electrode's_first_plane_A": 2.52, "that_plane's_buckling_A": 0.21, "outermost_non-metals'_heights_beyond_those_cations_A": {"N": [0.28, 0.48, 0.48, 0.49, 0.5, 0.68, 0.72]}, "contacts_from_the_film_to_the_electrode": [{"pair": "N–Rh", "per_nm2": 14.8, "shortest_and_mean_A": [2.11, 2.19]}, {"pair": "Al–Rh", "per_nm2": 19.7, "shortest_and_mean_A": [2.65, 2.93]}, {"pair": "Sc–Rh", "per_nm2": 4.9, "shortest_and_mean_A": [2.66, 3.0]}], "Bader_charge_of_the_electrode's_nearer_half_e_per_nm2": 1.82, "outermost_non-metals'_mean_Bader_charges_e": {"N": -1.95}, "search": "PET-MAD relaxed 192 structures, and DFT tried 4. In J/m² over the chosen one they had 0.03, 0.00, 0.04, 0.08 in r²SCAN+rVV10, roughly, and -0.02, 0.00, 0.06, 0.10 on PET-MAD."}, "top": {"outermost_cations_to_the_electrode's_first_plane_A": 2.31, "that_plane's_buckling_A": 0.36, "outermost_non-metals'_heights_beyond_those_cations_A": {"N": [-0.68, -0.66, -0.65, -0.65, -0.64, -0.62, -0.31]}, "contacts_from_the_film_to_the_electrode": [{"pair": "N–Rh", "per_nm2": 1.6, "shortest_and_mean_A": [2.4, 2.4]}, {"pair": "Al–Rh", "per_nm2": 23.0, "shortest_and_mean_A": [2.47, 2.76]}, {"pair": "Sc–Rh", "per_nm2": 8.2, "shortest_and_mean_A": [2.54, 3.22]}], "Bader_charge_of_the_electrode's_nearer_half_e_per_nm2": -5.59, "outermost_non-metals'_mean_Bader_charges_e": {"N": -2.28}, "search": "PET-MAD relaxed 192 structures, and DFT tried 2. In J/m² over the chosen one they had 0.00, 0.06 in r²SCAN+rVV10, roughly, and 0.00, 0.04 on PET-MAD."}}, "r²SCAN+rVV10_structure": {"formula": "N56Sc8Al48Rh45", "cell_A": [[8.374, 0.0, 0.0], [-4.201, 7.268, 0.0], [-3.705, -1.045, 30.82]], "only_these_atoms_are_printed": "those from 0.7 Å inside the outermost cations' planes to 3.7 Å outside", "atoms_x_y_z_A": "Rh 2.15 5.10 -2.62; Rh 7.54 0.38 -2.59; Rh 6.25 2.57 -2.56; Rh 4.70 5.27 -2.52; Rh 3.59 2.58 -2.52; Rh 0.54 7.25 -2.50; Rh -0.99 4.98 -2.49; Rh 0.80 2.82 -2.49; Rh 2.01 0.28 -2.42; N 7.02 1.52 -0.72; N 3.52 5.32 -0.68; N -1.76 4.55 -0.50; N 4.15 2.43 -0.49; N 1.12 3.39 -0.48; N 0.67 6.60 -0.48; N 1.95 0.36 -0.28; Sc 4.12 7.23 -0.08; Al 4.81 4.11 -0.02; Al -0.64 3.13 0.00; Al 1.75 5.12 0.00; Al 5.32 1.07 0.01; Al -1.10 6.21 0.05; Al 2.40 2.13 0.05; N 2.46 2.26 16.79; N -0.58 3.08 16.81; N -1.08 6.12 16.81; N 5.34 1.04 16.81; N 1.80 5.18 16.83; N 4.86 4.19 16.84; N 4.02 7.24 17.16; Al 4.23 2.48 17.40; Al 0.64 6.55 17.42; Al 1.19 3.49 17.46; Al -1.72 4.47 17.47; Sc 1.90 0.40 17.50; Al 3.56 5.43 17.51; Al 7.07 1.45 17.51; Rh 8.11 0.02 19.55; Rh 5.30 4.82 19.76; Rh -0.26 4.85 19.77; Rh 2.52 4.80 19.77; Rh 5.29 0.03 19.79; Rh 6.66 2.45 19.79; Rh 1.13 2.44 19.82; Rh 3.90 2.40 19.85; Rh 2.58 0.00 19.91"}}, "run_times": ["r²SCAN+rVV10 relaxation of the film's bulk crystal in VASP (28 atoms): 7,406 s on 32 vCPUs (AMD EPYC).", "r²SCAN+rVV10, PBEsol, LDA, RPBE, TASK band edges of the film's bulk crystal in VASP (28 atoms): 233 s on 32 vCPUs (AMD EPYC).", "HSE06 band edges of the film's bulk crystal in VASP (28 atoms): 884 s on 32 vCPUs (AMD EPYC).", "r²SCAN+rVV10 Berry phases and PBEsol optical permittivity of the film's bulk crystal in VASP (28 atoms): 1,209 s on 32 vCPUs (AMD EPYC).", "r²SCAN+rVV10 relaxation of an electrode's bulk crystal in VASP (4 atoms): 387 s on 16 vCPUs (AMD EPYC).", "search for an interface's structure with the learned potential PET-MAD, 2 runs (101 atoms): 351 to 432 s each on 32 vCPUs (Intel Xeon).", "first relaxation of a capacitor with the learned potential PET-MAD, 6 runs (129 to 157 atoms): 12 to 35 s each on 8 vCPUs (AMD EPYC, Intel Xeon).", "r²SCAN+rVV10 relaxation of a capacitor in VASP, with steps from PET-MAD, 6 runs (129 to 157 atoms): 1,961 to 5,562 s each on 32 vCPUs (AMD EPYC).", "r²SCAN+rVV10 single point of a capacitor in VASP, with Bader charges by critic2 (157 atoms): 1,690 s on 32 vCPUs (AMD EPYC).", "PBEsol, LDA, RPBE single points of a capacitor in VASP (157 atoms): 1,613 s on 32 vCPUs (AMD EPYC).", "PBEsol single point of a capacitor in VASP (157 atoms): 897 s on 32 vCPUs (AMD EPYC).", "r²SCAN+rVV10 single point of a capacitor with spin in VASP (157 atoms): 2,812 s on 32 vCPUs (Intel Xeon).", "TASK single point of a capacitor in VASP (157 atoms): 1,581 s on 32 vCPUs (AMD EPYC).", "r²SCAN+rVV10 band edges and Berry phase of a crystal that repeats the film's middle in VASP (28 atoms): 110 s on 32 vCPUs (AMD EPYC)."]}